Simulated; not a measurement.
{"material": "CuZn", "space_group": "Pm-3m (221)", "method": "Plane-wave PAW DFT in our DFT code, on a perfect, fully ordered crystal, which may really be disordered, or stable only at another pressure or temperature. The main method, r²SCAN, relaxed it at 0 K within its space group, and searched its primitive cell for a lower electronic or magnetic state. Its Fermi surface is in r²SCAN, PBEsol, LAK (the meta-GGA of Lebeda, Aschebrock and Kümmel) and HSE06, all from that structure and any moments, with no further search. Spin–orbit coupling is left out unless it's named. The interpolated bands were cut into sheets at a row of energies, for a thermal mean at 295 K, and Chambers's formula was summed over the electrons' semiclassical orbits on them, without magnetic breakdown. Except in any section on phonons, the scattering isn't calculated. Every state is assumed to have either the same mean free path λ or the same relaxation time, whose size then cancels from the weak-field Hall coefficient.", "definitions": "The Hall tensor R is that of E = (R B) × J, and is negative for electrons. Its mean is a third of its trace. The Hall density is 1/|eR|, from that mean, and counts the carriers only for a single round pocket. ρλ is the resistivity times an equal path, and its mean is that of the mean conductivity. The Hall mobility is the size of the mean R over the mean resistivity, so in an anisotropic metal it mixes directions. It's left out where the anisotropy is extreme, or puts it above the mobility for every choice of axes. The ballistic conductance is per area of the named plane. x lies along a, y in the plane of a and b, and z at right angles to both.", "tests": "Our tests, as shares of a Hall tensor's largest component (or of 0.5e-10 m³/C, if that is more), for assumed scattering: in the main method, finer meshes and sheets moved about 4,000 metals' tensors at 0 K by a median 0.3%, about one in 100 by over 10%, and the worst by 56%. Our own sum over the triangles stands in for the orbits where the usual sheets failed, where ρλ differs over tenfold between directions, or where the tensors at 0 and 295 K lie very far apart. In PBEsol, VASP with BoltzTraP2 repeated 131 cells of up to 8 atoms within a median 2.5% for equal paths and 5% for equal times, though a tenth were over about 20% off, and the worst 73%. The finer settings moved the mean transverse magnetoresistance at 100 T nm by a median 0.3% of itself and up to 20%, where it's over 0.001%. HSE06's k-mesh is twice as coarse as the others', and neither it nor the phonons' meshes were tested.", "lab_check": "Our Hall coefficients missed their lab check, which was fixed beforehand for equal paths. In 15 nonmagnetic compounds at room temperature, two of them silicides and none an aluminide, the main method's differed from the measured ones by a median 59%, with one sign wrong, and 5 of 14 elements' signs were wrong too. For equal times the compounds' differed by 57%, with no sign wrong. With the phonons' own scattering they differed by 39%, with no sign wrong, in the 14 that gave a value. Most of the measurements are of films or were read off figures, and three doubtful ones were left out. Other studies of three of our worst misses, which we looked for only afterwards, differ from those used by up to tenfold and lie nearer to ours, so these figures may overstate our errors up to twofold.", "series": ["Crystals in Pm-3m with 1 Zn and 1 X in the primitive cell: Hall coefficients", "Crystals in Pm-3m with 1 Cu and 1 X in the primitive cell: Hall coefficients"], "with_the_phonons'_scattering": {"method": "The linearised Boltzmann equation was solved at 295 K, at each functional's own 0 K lattice and without spin–orbit coupling, with harmonic phonons and their couplings from density-functional perturbation theory. It leaves out thermal expansion, anharmonicity, defects and all other scattering. The mean free path is ρλ over the resistivity, averaged over three axes.", "doubts": ["Some of these results are doubtful; see the notes after them."], "by_method": {"r²SCAN": {"Hall_coefficient_1e-10_m3_C": 0.091, "resistivity_uohm_cm": 3.88, "mean_free_path_nm": 18.3, "Hall_mobility_cm2_V_s": 2.3, "cell_lengths_A": [2.918, 2.918, 2.918]}, "PBEsol": {"Hall_coefficient_1e-10_m3_C": 0.095, "resistivity_uohm_cm": 4.17, "mean_free_path_nm": 16.9, "Hall_mobility_cm2_V_s": 2.3, "cell_lengths_A": [2.909, 2.909, 2.909]}, "RPBE": {"Hall_coefficient_1e-10_m3_C": -0.005, "resistivity_uohm_cm": 4.98, "mean_free_path_nm": 14.9, "cell_lengths_A": [3.001, 3.001, 3.001]}}, "the_resistivity's_lab_check": "This method missed its lab check. At room temperature the main method differed from the measured phonon-limited resistivities of 10 compounds by a factor of 1.6 on average (7 too low). Studies of one compound can differ by 70%. It differed from 16 less certain values, most of which include defects' resistance, by a factor of 1.9 on average (15 too low).", "notes_on_the_results": {"doubts": ["In r²SCAN and RPBE the program puts the Hall tensor's numerical error at over 5%."]}}, "Hall_coefficient_at_295_K_for_assumed_scattering_1e-10_m3_C": {"r²SCAN": {"equal_mean_free_paths": 0.447, "equal_relaxation_times": 0.126}, "PBEsol": {"equal_mean_free_paths": 0.432, "equal_relaxation_times": 0.112}, "LAK": {"equal_mean_free_paths": 0.473, "equal_relaxation_times": 0.16}, "HSE06": {"equal_mean_free_paths": 0.444, "equal_relaxation_times": 0.075}}, "its_mean_for_equal_paths": {"sign": "All 4 methods with a value have it positive, though they share that assumption.", "range_across_methods_1e-10_m3_C": 0.041, "as_percent_of_their_mean_size": 9.1}, "from_that_mean": {"r²SCAN": {"sign": "as of holes", "Hall_density_1e22_per_cm3": 13.9, "Hall_density_per_atom": 1.73, "Hall_mobility_for_each_nm_of_path_cm2_V_s": 0.628}, "PBEsol": {"sign": "as of holes", "Hall_density_1e22_per_cm3": 14.4, "Hall_density_per_atom": 1.79, "Hall_mobility_for_each_nm_of_path_cm2_V_s": 0.61}, "LAK": {"sign": "as of holes", "Hall_density_1e22_per_cm3": 13.2, "Hall_density_per_atom": 1.64, "Hall_mobility_for_each_nm_of_path_cm2_V_s": 0.658}, "HSE06": {"sign": "as of holes", "Hall_density_1e22_per_cm3": 14.0, "Hall_density_per_atom": 1.75, "Hall_mobility_for_each_nm_of_path_cm2_V_s": 0.625}}, "by_band_in_r²SCAN_for_equal_paths": {"about": "The bands near the Fermi level, upwards in energy, but for those with next to no part. Two that a screw axis sticks together on a face of the zone count as one.", "bands": [{"percent_of_the_conductivity": 14.7, "part_of_the_mean_Hall_coefficient_1e-10_m3_C": 0.33}, {"percent_of_the_conductivity": 85.3, "part_of_the_mean_Hall_coefficient_1e-10_m3_C": 0.117}]}, "magnetoresistance": {"about": "The rise of the resistivity in a field, in % and to no finer than 0.001, for equal paths. It depends only on the field times the path. A mean is over fields and currents along x, y and z. These values have no lab check.", "transverse_mean": {"r²SCAN": {"100 T nm": 0.72, "1000 T nm": 14.0}, "PBEsol": {"100 T nm": 0.74, "1000 T nm": 14.0}, "LAK": {"100 T nm": 0.7, "1000 T nm": 14.0}, "HSE06": {"100 T nm": 0.8, "1000 T nm": 14.0}}, "longitudinal_mean": {"r²SCAN": {"100 T nm": 0.12, "1000 T nm": 5.6}, "PBEsol": {"100 T nm": 0.12, "1000 T nm": 5.5}, "LAK": {"100 T nm": 0.12, "1000 T nm": 5.6}, "HSE06": {"100 T nm": 0.12, "1000 T nm": 5.6}}}, "Fermi_surface": {"r²SCAN": {"rho_lambda_1e-16_ohm_m2": 7.12, "mean_speed_1e5_m_s": 14.2, "ballistic_conductance_1e15_S_m2": {"(001)": 1.05, "(110)": 1.03, "(111)": 1.09}}, "PBEsol": {"rho_lambda_1e-16_ohm_m2": 7.08, "mean_speed_1e5_m_s": 13.6, "ballistic_conductance_1e15_S_m2": {"(001)": 1.05, "(110)": 1.03, "(111)": 1.1}}, "LAK": {"rho_lambda_1e-16_ohm_m2": 7.18, "mean_speed_1e5_m_s": 14.1, "ballistic_conductance_1e15_S_m2": {"(001)": 1.03, "(110)": 1.02, "(111)": 1.08}}, "HSE06": {"rho_lambda_1e-16_ohm_m2": 7.11, "mean_speed_1e5_m_s": 16.6, "ballistic_conductance_1e15_S_m2": {"(001)": 1.05, "(110)": 1.03, "(111)": 1.1}}}, "at_0_K": {"Hall_coefficient_1e-10_m3_C": {"r²SCAN": {"equal_mean_free_paths": 0.448, "equal_relaxation_times": 0.126}}, "largest_change_of_a_component_with_finer_meshes_and_sheets_in_r²SCAN": {"equal_mean_free_paths": {"1e-10_m3_C": 0.0, "percent_of_the_largest_component": 0.1}, "equal_relaxation_times": {"1e-10_m3_C": 0.001, "percent_of_the_largest_component": 0.5}}}, "copper_calculated_likewise": {"Hall_coefficient_at_295_K_1e-10_m3_C": {"with_the_phonons'_scattering": {"r²SCAN": -0.399, "PBEsol": -0.389, "RPBE": -0.477}, "equal_mean_free_paths": {"r²SCAN": -0.357, "PBEsol": -0.358, "LAK": -0.35, "HSE06": -0.375}, "equal_relaxation_times": {"r²SCAN": -0.452, "PBEsol": -0.453, "LAK": -0.444, "HSE06": -0.472}}, "transverse_magnetoresistance_at_100_T_nm_percent": {"r²SCAN": 0.027, "PBEsol": 0.027, "LAK": 0.027, "HSE06": 0.028}}, "structure_in_r²SCAN": {"conventional_cell": {"lengths_A": [2.9185, 2.9185, 2.9185], "angles_deg": [90.0, 90.0, 90.0]}, "primitive_vectors_A": [[2.9185, 0.0, 0.0], [0.0, 2.9185, 0.0], [0.0, 0.0, 2.9185]], "fractional_sites": [["Cu", 0.0, 0.0, 0.0], ["Zn", 0.5, 0.5, 0.5]]}, "run_times": ["r²SCAN relaxation of the crystal, with a search for lower electronic states, in our DFT code (2 atoms): 16 s on 32 vCPUs (AMD EPYC).", "r²SCAN Fermi sheets at 295 K, with their orbits in a magnetic field, in our DFT code (2 atoms): 86 s on 16 vCPUs (Intel Xeon).", "r²SCAN Fermi sheets at 0 K, with their orbits in a magnetic field, in our DFT code, 2 runs (2 atoms): 13 to 15 s each on 16 vCPUs (AMD EPYC, Intel Xeon).", "PBEsol Fermi sheets at 295 K, with their orbits in a magnetic field, in our DFT code (2 atoms): 34 s on 16 vCPUs (AMD EPYC).", "LAK Fermi sheets at 295 K, with their orbits in a magnetic field, in our DFT code (2 atoms): 57 s on 16 vCPUs (Intel Xeon).", "HSE06 Fermi sheets at 295 K, with their orbits in a magnetic field, in our DFT code (2 atoms): 140 s on 16 vCPUs (Intel Xeon).", "r²SCAN phonons and their Hall coefficient, in our DFT code (2 atoms): 192 s on 32 vCPUs (AMD EPYC).", "PBEsol relaxation of the crystal, with a search for lower electronic states, in our DFT code (2 atoms): 21 s on 32 vCPUs (AMD EPYC).", "PBEsol phonons and their Hall coefficient, in our DFT code (2 atoms): 485 s on 32 vCPUs (Intel Xeon).", "RPBE relaxation of the crystal, with a search for lower electronic states, in our DFT code (2 atoms): 24 s on 32 vCPUs (AMD EPYC).", "RPBE phonons and their Hall coefficient, in our DFT code (2 atoms): 857 s on 32 vCPUs (Intel Xeon)."]}